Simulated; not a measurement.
{"material": "La₂Ni₃ on Si(110)", "family": "metallic compounds on silicon and germanium", "design": {"semiconductor": "Si", "face": "(110)", "contact": "La2Ni3"}, "name": "La₂Ni₃ on Si(110)", "semiconductor": "Si", "semiconductor_face": "(110)", "contact": "La2Ni3", "contact_structure": "relaxed from COD 1540869", "contact_space_group": "Cmce", "spin": "none, so any magnetic order is left out", "terminating_element": null, "segregated_element": null, "method": "Periodic cells of alternating semiconductor and contact, each with two interfaces and its own orientation of the contact, which takes the strain. The learned potential PET-MAD chose each cell's endings and arrangement. Our DFT code then relaxed all but the semiconductor's middle in r²SCAN (PAW, 480 eV). A barrier joins r²SCAN's Fermi level to the bulk's HSE06 band edges through the electrostatic potential in that middle, with spin–orbit coupling in the valence edge. It and the interface energy are means of the cell's two interfaces. The interface energy is against the bulk semiconductor and the strained contact, whose strain energy is the learned potential's, at the chemical potentials given, and against the pure element for any added atoms. A relaxation has settled once its forces are under 0.12 eV/Å and the next step promises under 0.03 eV, or once they are under 0.35 eV/Å and two steps have gained under 0.03 eV.", "check_against_measurements": {"summary": "This method failed its comparison with measurements on such contacts. Against published barriers of 12 compound contacts on Si and Ge, half of them sputtered nitrides and most with one reading, it was 0.30 eV off (root mean square). The difference between two contacts was 0.36 eV off, which is worse than the 0.26 eV of predicting none, and had the right sign in only 7 of 18 pairs that differ by 0.2 eV or more. Three of the nitrides, including the worst miss, had an amorphous layer at the interface, which the calculation lacks, but it fails without them too. SiGe and interface energies are unchecked. So these values are this method's, and aren't known to be a real contact's.", "properties": {}}, "notes": ["every interface is clean and at 0 K; the search lets the outer 3 to 4 Å of each crystal mix, which for a reactive metal can take up most or all of the contact, as that may be only 11 Å thick", "the search is short and can miss the lowest arrangement, and the barriers have no image lowering or band bending", "the k-mesh is shifted to leave out the zone's centre, so states at a band's very edge aren't sampled; a negative barrier means that the Fermi level lies in the band, and its size is rough", "VASP supplied the band edges' small steps from the k-mesh to the true extrema, and the spin–orbit shift"], "caution": "Some of these results are doubtful; see the notes after them.", "electron_barrier_eV": 0.29, "hole_barrier_eV": 0.82, "hse06_band_gap_eV": 1.12, "interface_energy_J_per_m2": -1.44, "values_are": "means over the cells", "cells_without_a_result": 0, "barrier_standard_error_eV": 0.14, "barrier_standard_error_is": "from the 0.14 eV by which such a contact's cells usually scatter", "chemical_potentials_against_the_elements_eV": {"Si": 0.0, "La": -0.34, "Ni": -0.23}, "cells": [{"contact_face": "(110)", "contact_strains_percent": [0.3, -2.9], "area_angstrom2": 41.8, "formula": "La14Ni21Si55", "electron_barrier_eV": 0.29, "hole_barrier_eV": 0.82, "interface_energy_J_per_m2": -1.44, "rough_electron_barriers_at_the_semiconductors_upper_and_lower_faces_from_the_field_in_its_middle_eV": [0.21, 0.38], "k_mesh": [6, 4, 1], "largest_force_eV_per_angstrom": 0.092, "relaxation_settled": true, "thickest_mixed_layer_angstrom": 4.8, "contact_atoms": 35, "contact_atoms_over_3.6_angstrom_from_the_semiconductors": 8, "structure_from_the_learned_potential": {"lattice_angstrom": [[0.0, 5.44, 0.0], [-7.693, 0.0, 0.0], [-2.931, 3.22, 41.663]], "species": ["Ni", "Si", "La", "Ni", "Si", "Ni", "La", "Ni", "Ni", "La", "Si", "Si", "Ni", "La", "Si", "Si", "Si", "Si", "Si", "Si", "Si", "Si", "Si", "Si", "Si", "Si", "Si", "Si", "Si", "Si", "Si", "Si", "Si", "Si", "Si", "Si", "Si", "Si", "Si", "Si", "Si", "Si", "Si", "Si", "Si", "Si", "Si", "Si", "Si", "Si", "Si", "Si", "Si", "Si", "Si", "Si", "Si", "Si", "Si", "Si", "Si", "Si", "La", "La", "Ni", "Ni", "Si", "La", "Ni", "Si", "Ni", "Si", "Ni", "La", "Ni", "La", "Ni", "Ni", "La", "Ni", "La", "Ni", "Ni", "La", "Ni", "La", "Ni", "Ni", "La", "Ni"], "cartesian_positions_angstrom": [[-7.098, 1.364, -17.003], [-4.124, 4.02, -16.073], [-7.676, 4.235, -16.156], [-2.537, 0.076, -15.443], [-0.759, 1.512, -15.11], [-2.486, 2.932, -14.786], [-5.238, 1.469, -14.653], [-4.231, 4.361, -13.812], [-0.53, 2.57, -13.137], [-1.888, 5.403, -12.531], [-3.169, 2.707, -12.582], [-6.892, 1.249, -11.957], [-4.625, 1.147, -11.666], [-5.772, 3.94, -11.358], [-1.195, 2.951, -11.036], [-3.698, 0.12, -9.765], [-5.822, 1.244, -9.637], [-0.106, 5.281, -9.593], [-1.787, 1.409, -9.41], [-3.83, 4.124, -7.831], [-5.754, 2.724, -7.774], [-7.685, 4.048, -7.619], [-1.924, 2.757, -7.549], [-5.741, 1.385, -5.804], [-1.942, 1.327, -5.721], [-3.864, -0.031, -5.811], [0.026, 0.028, -5.757], [-3.846, 4.08, -3.846], [0.0, 4.08, -3.846], [-1.923, 2.72, -3.846], [-5.77, 2.72, -3.846], [-1.923, 1.36, -1.923], [-5.77, 1.36, -1.923], [0.0, 0.0, -1.923], [-3.846, 0.0, -1.923], [0.0, 4.08, 0.0], [-3.846, 4.08, 0.0], [-5.77, 2.72, 0.0], [-1.923, 2.72, 0.0], [-5.77, 1.36, 1.923], [-1.923, 1.36, 1.923], [-3.846, 0.0, 1.923], [0.0, 0.0, 1.923], [-3.846, 4.08, 3.846], [0.0, 4.08, 3.846], [-1.923, 2.72, 3.846], [-5.77, 2.72, 3.846], [-1.942, 1.343, 5.752], [-5.757, 1.373, 5.793], [0.008, 0.024, 5.747], [-3.861, -0.02, 5.787], [-7.694, 4.056, 7.612], [-1.931, 2.723, 7.646], [-3.855, 4.091, 7.75], [-5.792, 2.698, 7.761], [-1.758, 1.457, 9.605], [-0.095, 5.233, 9.61], [-3.844, 0.059, 9.665], [-5.834, 1.348, 9.737], [-0.947, 3.315, 11.152], [-4.181, 4.278, 11.715], [-5.977, 2.779, 11.697], [-3.188, 1.462, 12.307], [-7.102, 0.157, 12.546], [-2.211, 4.076, 12.885], [-7.72, 2.839, 13.177], [-1.671, 0.133, 14.521], [-4.616, 3.76, 14.899], [-1.812, 2.365, 14.905], [-0.106, 3.834, 15.279], [-2.278, 4.419, 16.315], [-3.116, 1.179, 16.321], [-6.32, 3.892, 17.133], [-7.164, 1.023, 16.611], [-4.256, 5.075, 17.64], [-1.088, 3.558, 18.436], [-2.136, 0.754, 18.391], [-6.03, 5.082, 19.243], [-4.686, 2.236, 18.876], [-0.261, 0.814, 19.884], [-3.468, 5.016, 20.786], [-2.199, 2.112, 20.505], [-6.028, 0.853, 21.414], [-7.128, 3.406, 21.32], [-4.105, 2.209, 22.046], [-0.908, 0.797, 22.944], [-2.142, 3.351, 22.64], [-5.858, 2.13, 23.637], [-5.204, 4.866, 23.925], [-0.271, 3.38, 24.197]]}, "structure_relaxed_in_r2scan": {"lattice_angstrom": [[0.0, 5.44, 0.0], [-7.693, 0.0, 0.0], [-2.949, 3.183, 41.674]], "species": ["Ni", "Si", "La", "Ni", "Si", "Ni", "La", "Ni", "Ni", "La", "Si", "Si", "Ni", "La", "Si", "Si", "Si", "Si", "Si", "Si", "Si", "Si", "Si", "Si", "Si", "Si", "Si", "Si", "Si", "Si", "Si", "Si", "Si", "Si", "Si", "Si", "Si", "Si", "Si", "Si", "Si", "Si", "Si", "Si", "Si", "Si", "Si", "Si", "Si", "Si", "Si", "Si", "Si", "Si", "Si", "Si", "Si", "Si", "Si", "Si", "Si", "Si", "La", "La", "Ni", "Ni", "Si", "La", "Ni", "Si", "Ni", "Si", "Ni", "La", "Ni", "La", "Ni", "Ni", "La", "Ni", "La", "Ni", "Ni", "La", "Ni", "La", "Ni", "Ni", "La", "Ni"], "cartesian_positions_angstrom": [[-7.117, 1.415, -17.001], [-4.207, 4.123, -16.034], [-7.714, 4.285, -16.222], [-2.544, 0.111, -15.437], [-0.775, 1.57, -15.099], [-2.533, 2.965, -14.807], [-5.275, 1.534, -14.675], [-4.214, 4.388, -13.715], [-0.45, 2.542, -13.086], [-1.848, 5.408, -12.594], [-3.167, 2.682, -12.591], [-6.832, 1.142, -11.99], [-4.593, 1.005, -11.734], [-5.762, 3.846, -11.258], [-1.298, 2.973, -11.052], [-3.703, 0.151, -9.733], [-5.835, 1.209, -9.644], [-0.147, 5.293, -9.628], [-1.806, 1.439, -9.401], [-3.83, 4.116, -7.833], [-5.757, 2.711, -7.772], [-7.687, 4.051, -7.646], [-1.92, 2.76, -7.526], [-5.742, 1.382, -5.8], [-1.943, 1.316, -5.715], [-3.869, -0.037, -5.815], [0.029, 0.021, -5.765], [-3.846, 4.08, -3.846], [0.0, 4.08, -3.846], [-1.923, 2.72, -3.846], [-5.77, 2.72, -3.846], [-1.923, 1.36, -1.923], [-5.77, 1.36, -1.923], [0.0, 0.0, -1.923], [-3.846, 0.0, -1.923], [0.0, 4.08, 0.0], [-3.846, 4.08, 0.0], [-5.77, 2.72, 0.0], [-1.923, 2.72, 0.0], [-5.77, 1.36, 1.923], [-1.923, 1.36, 1.923], [-3.846, 0.0, 1.923], [0.0, 0.0, 1.923], [-3.846, 4.08, 3.846], [0.0, 4.08, 3.846], [-1.923, 2.72, 3.846], [-5.77, 2.72, 3.846], [-1.949, 1.344, 5.753], [-5.758, 1.375, 5.791], [0.007, 0.026, 5.748], [-3.865, -0.024, 5.79], [-7.695, 4.063, 7.619], [-1.934, 2.728, 7.643], [-3.86, 4.093, 7.759], [-5.798, 2.692, 7.758], [-1.761, 1.469, 9.604], [-0.086, 5.245, 9.618], [-3.853, 0.063, 9.676], [-5.838, 1.363, 9.732], [-0.94, 3.364, 11.15], [-4.161, 4.309, 11.738], [-5.912, 2.812, 11.7], [-3.116, 1.486, 12.333], [-7.086, 0.213, 12.588], [-2.175, 4.104, 12.87], [-7.67, 2.862, 13.167], [-1.726, 0.092, 14.557], [-4.655, 3.688, 14.811], [-1.78, 2.35, 14.919], [-0.083, 3.837, 15.283], [-2.31, 4.365, 16.337], [-3.184, 1.181, 16.291], [-6.34, 3.934, 17.158], [-7.187, 1.027, 16.624], [-4.262, 5.047, 17.646], [-1.129, 3.573, 18.44], [-2.148, 0.734, 18.364], [-6.031, 5.066, 19.268], [-4.664, 2.254, 18.88], [-0.265, 0.802, 19.871], [-3.455, 5.048, 20.792], [-2.189, 2.104, 20.522], [-6.026, 0.839, 21.43], [-7.096, 3.362, 21.321], [-4.117, 2.201, 22.079], [-0.862, 0.784, 22.931], [-2.16, 3.364, 22.636], [-5.873, 2.113, 23.693], [-5.201, 4.839, 23.952], [-0.294, 3.428, 24.169]]}}], "notes_on_the_results": {"notes": ["in its cell the two crystals have mixed, so the interface isn't abrupt: the barrier there is that of the mixed layer found, and not of the contact's own crystal and face, and the interface energy includes the heat of that reaction, as far as this thin cell and short search let it go"]}, "run_times": ["structure search with the learned potential PET-MAD (90 atoms): 540 s on 16 vCPUs (AMD EPYC).", "r²SCAN relaxation in our DFT code (90 atoms): 99 s on 16 vCPUs (AMD EPYC).", "r²SCAN single point in our DFT code (90 atoms): 298 s on 16 vCPUs (AMD EPYC)."]}